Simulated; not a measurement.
{"formula": "Na3SbO3", "space_group": "I-43m", "property": "point defect", "of": {"defect": "Ce on Na's site"}, "method": {"name": "r²SCAN supercell at one k-point, searched from several starting structures in PBEsol, relaxed in VASP, given its energies by single points in our DFT code, corrected for its size, and set against HSE06's band edges", "program": "VASP 6.6.1 for the supercells' structures, with our DFT code for their energies, our DFT code for the band edges and the permittivity, and pydefect 0.10.1 for the correction", "known_error": "Levels of a 4f shell weren't checked against measurement, but in r²SCAN Eu's lay 1.1 and 2.9 eV nearer the valence band, in two crystals, than an empirical model of spectra puts them; formation energies were 0.5 eV off for Schottky and Frenkel pairs, nearly all in halides, and a like calculation of neutral oxygen vacancies was 0.8 eV off. All those tests but the oxygen vacancies' had VASP's energies for the supercells, and not our DFT code's. The cells weren't relaxed again in our DFT code, which would usually change the energies only slightly. A capture's relaxation and emission peak are more sensitive to that."}, "notes": ["The remaining notes are on the crystal's structure and ground state.", "The gap in r²SCAN is typically 20 to 30% too narrow, by our tests."], "values": {"host_band_gap_eV": 4.08, "stable_charges": [3, 2, 1, 0, -1, -2], "transition_levels": [{"charges": "+3/+2", "above_valence_band_eV": 0.21, "below_conduction_band_eV": 3.87}, {"charges": "+2/+1", "above_valence_band_eV": 2.19, "below_conduction_band_eV": 1.9}, {"charges": "+1/0", "above_valence_band_eV": 2.35, "below_conduction_band_eV": 1.73}, {"charges": "0/-1", "above_valence_band_eV": 3.04, "below_conduction_band_eV": 1.04}, {"charges": "-1/-2", "above_valence_band_eV": 3.95, "below_conduction_band_eV": 0.13}], "formation_energy_with_fermi_level_at_valence_band_top_eV": {"+3": -1.51, "+2": -1.3, "+1": 0.89, "0": 3.24, "-1": 6.29, "-2": 10.24, "-3": 14.74}, "formation_energy_with_fermi_level_in_mid_gap_eV": 2.79, "growth_for_these_energies": {"favours_the_defect": "most", "chemical_potentials_from_elements_at_0_K_eV": {"Ce": -5.04, "Na": -0.91}, "in_equilibrium_with": ["elemental Sb", "solid Na₂CeO₃ from the Materials Project"]}, "unpaired_electrons": {"+3": 0, "+2": 1, "+1": null, "0": 1, "-1": 0, "-2": 1}, "capture_of_a_carrier": {"charge_before": 1, "captures": "hole", "zero_phonon_line_eV": 2.19, "relaxation_energy_eV": 0.39, "mean_phonon_energy_meV": 68, "huang_rhys_factor": null, "classical_barrier_to_nonradiative_capture_eV": null, "emission_peak_if_radiative_eV": 1.8, "emission_width_at_300_K_eV": 0.41}}, "structure": {"cell": {"a": 9.465}, "sites": [["Na", "24g", 0.1216, 0.1216, 0.3972], ["Sb", "8c", 0.3547, 0.3547, 0.3547], ["O", "24g", 0.1304, 0.1304, 0.6486]], "relaxed_in": "r²SCAN", "starting_structure": "a calculated one from the Materials Project"}, "ground_state": {"method": "r²SCAN", "program": "our DFT code", "energy_above_hull_meV_per_atom": 0, "magnetic_order": "none"}, "notes_on_the_results": {"notes": ["Charges from +3 to −3 were calculated, in a supercell of 56 atoms whose images lie 9.5 Å apart. There, at one mean-value k-point, away from Γ, VASP relaxed 33 defect structures with PBEsol, and then, with r²SCAN, the best at each charge that the defect held. A relaxation stops, often at its first step in the second functional, once it is predicted to gain under 4 meV more in the first or 8 meV in the second, and that gain is counted. One that runs out of steps may have up to 50 meV left. The size correction (after Kumagai and Oba) uses a static permittivity of 6.5.", "Aligned by the mean electrostatic potential, HSE06's valence-band top lies 0.44 eV below r²SCAN's, and its conduction-band bottom 0.24 eV above r²SCAN's, whose gap is 3.40 eV with the supercell's settings. These values leave out spin–orbit coupling, which narrows the ground state's gap by 0.05 eV. Unless it is said below, a deep level stays put while those edges move, so its depth changes by that edge's shift.", "The formation energies and levels are from single points in our DFT code with r²SCAN, at the same k-point, on the structures that VASP relaxed: the perfect cell's and the defect's at charges of +3, +2, +1, 0, −1, −2 and −3. The elements' energies are our DFT code's too, as the chemical potentials are. The structures, the spins, the orbitals that decide which states count and the relaxation that follows a capture are VASP's. So are r²SCAN's own gap and band edges above, and the energy by which the perfect crystal traps a carrier, which therefore compares only roughly with the energies here.", "At a charge of +3, it has 5 O at 2.18 to 2.25 Å, where Na had 5 O at 2.38 to 2.43 Å. At a charge of +2, with one unpaired electron and 90% of the atoms' spin on one Ce, it has 5 O at 2.25 to 2.34 Å, where Na had 5 O at 2.38 to 2.43 Å. At a charge of +1, with two unpaired electrons and 78% of the atoms' spin on one Ce, it has 5 O at 2.32 to 2.40 Å, where Na had 5 O at 2.38 to 2.43 Å. At a charge of 0, with one unpaired electron and 93% of the atoms' spin on one Ce, it has 5 O at 2.05 to 2.46 Å, where Na had 5 O at 2.38 to 2.43 Å, and lies 0.3 Å off the site, and one Sb atom has moved 0.7 Å towards the defect's site. At a charge of −1, it has 5 O at 2.02 to 2.59 Å, where Na had 5 O at 2.38 to 2.43 Å, and lies 0.5 Å off the site, and 2 Sb atoms have moved 0.7 to 0.8 Å off their sites.", "At a charge of −3 it or the atoms near it can rearrange, but the best such structure that was found misses being stable by 0.42 eV where it comes nearest: it has 4 O at 2.07 to 2.60 Å, where Na had 5 O at 2.38 to 2.43 Å (of which 1 O is now 2.60 Å away), and lies 0.5 Å off the site, and 3 Sb atoms have moved 0.6 to 0.8 Å off their sites.", "At a charge of +1 the defect can capture a hole from the valence-band top, which frees 2.19 eV. The atoms then move, by 1.5 amu^½ Å in mass-weighted distance, and give 0.39 eV to phonons, so the emission peaks at 1.80 eV. Of that relaxation, 0.27 eV is the correction for the cell's size, mostly for the ions' polarisation beyond it. The motion and its forces are only those within the cell. By the forces that set off that motion, the phonons' mean energy is 68 meV. That makes the band 0.38 eV wide at half its height in the cold, and 0.41 eV at 300 K. The classical barrier to capture and the Huang–Rhys factor are too sensitive to the small forces that were left on the initial structure to be given. Any error in HSE06's gap passes into these energies. Stiff modes rule the phonons' mean energy, so a Huang–Rhys factor made from it would be a lower bound. This isn't the light of a transition within Ce's own d or f shells, which wasn't calculated. The hole is taken from its band's edge, though by this method it first traps itself in this crystal, by 0.45 eV, which would lower the zero-phonon line by as much. In our tests in GaN, this method's emission peaks were 0.15 to 0.9 eV too low.", "Where Ce has a partly filled d or f shell, its levels are less sure, since r²SCAN misplaces such a shell. The spin isn't settled, since with no unpaired electrons the charge of +1 lies only about 0.02 eV higher than with two. Spin–orbit coupling is left out, though it is strong in the f shell of Ce. That near the valence-band top, and at so high a charge, (+3/+2) may not lie in the gap at all, given the error of the correction for the cell's size. That near the conduction-band bottom, and at so high a charge, (−1/−2) may not lie in the gap at all, given the error of the correction for the cell's size.", "O₂ is taken as no richer than at 1000 K and 1 bar, and all else is at 0 K. With the Fermi level less than 0.65 eV above the valence-band top its energy is below zero, so it would form until it had pushed the Fermi level back.", "The size correction reaches 3.4 eV, so the energy at a charge of +3, +2 and −3 is less sure. The level (+3/+2) lies inside r²SCAN's own valence band, and would leave the gap if it moved with that edge to HSE06's. The level (−1/−2) lies inside r²SCAN's own conduction band, and would leave the gap if it moved with that edge to HSE06's. By this method, the last hole at a charge of +3 is bound hardly more deeply, if at all, than one that traps itself in the perfect crystal, which gains 0.45 eV with its self-interaction avoided. So it may belong or pass to the host, and that charge may not be stable. By this method, the last electron at a charge of −2 is bound hardly more deeply, if at all, than one that traps itself in the perfect crystal, which gains perhaps 0.51 eV with its self-interaction avoided. So it may belong or pass to the host, and that charge may not be stable. The charge +1 is stable by only 0.09 eV, which is within this method's error, so it may not be stable at all. Its structure at a charge of −2 isn't described here, and may differ by bonds that are broken or made. Each charge's spin was chosen at a k-point that splits degenerate levels, and in PBEsol unless another came close there, so a higher one may be the true one. Only the nearest neighbours are listed, so longer bonds may be left out. HSE06 often makes so wide a gap too narrow, by a few tenths of an eV or, in the widest, by over 2 eV, so levels may lie further from one edge or both than is given, and one just inside the true gap may be missed. The edges' error also passes into the formation energies of charged states, and of those with a shallow or localised carrier."]}, "run_times": {"this_property": ["Our DFT code, HSE06 single point with band energies (28 atoms, 3×3×3 k-mesh, bands at 2 k-points): 69 s on 16 vCPUs (AMD EPYC).", "Our DFT code, r²SCAN single point with band energies (28 atoms, 4×4×4 k-mesh, bands at 4 k-points): 17 s on 4 vCPUs (AMD EPYC).", "Our DFT code, r²SCAN DFPT Γ-point phonons, permittivity and Born charges with their ground state (28 atoms, 3×3×3 k-mesh, further k-points of its own for the field's response): 50 s on 16 vCPUs (AMD EPYC).", "pydefect, finite-size charge corrections, 39 runs: 2 to 3 s each on 4 vCPUs, summing to 99 s.", "Our DFT code, r²SCAN single point, 8 runs (56 atoms, 1 k-point): from 18 s to 3.7 min (spin-polarised, charged cell) on 4 vCPUs (Intel Xeon), summing to 13 min.", "Its runs, timed or not, include those on the perfect crystal, and any on an element, but not those behind its hull of competing phases."]}}